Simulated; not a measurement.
{"formula": "C5H10N2O7P2", "space_group": "P-1", "property": "refractive index and optical absorption", "method": {"name": "r²SCAN+rVV10 by independent particles, moved to HSE06's gap, without excitons, local fields, phonons or spin–orbit coupling", "program": "dft", "known_error": "In our tests on three crystals of molecules or rare-gas atoms the refractive index was 6 to 9% too high, partly because their relaxed cells are denser than the measured ones."}, "notes": ["Local fields, which are strong in a molecule or a molecular ion, would lower the index most along its bonds, and can halve the birefringence, though they hardly changed a carbonate's.", "The onsets rest on HSE06's gap, which is too narrow in such crystals, and leave out excitons, which lower a real edge and so take back much of that error, or reverse it. In our two tests, that gap lay 0.3 and 0.4 eV above the measured edge of absorption.", "Coordinates of k are in the reciprocal axes of the conventional cell.", "The remaining notes are on the crystal's structure and ground state.", "In a crystal of molecules, the gap in r²SCAN+rVV10 was typically 35 to 45% narrower than by G₀W₀ in our tests."], "values": {"refractive_index_at_long_wavelengths": 1.65, "electronic_permittivity": 2.72, "refractive_index_at_589_nm": 1.67, "refractive_index_at_589_nm_by_polarisation": {"at 54° from a": 1.59, "nearly perpendicular to the ab plane": 1.7, "at 31° from b": 1.71}, "birefringence_at_long_wavelengths": 0.111, "birefringence_at_589_nm": 0.119, "abbe_number": 55, "onset_of_direct_absorption_at_1_per_μm_eV": 6.17, "onset_above_band_gap_eV": 0.04, "onset_of_direct_absorption_at_10_per_μm_eV": 6.35, "direct_absorption_at_589_nm_per_μm": 0, "efficiency_of_an_ideal_solar_cell_0.5_μm_thick_by_direct_absorption_percent": 0.0}, "structure": {"cell": {"a": 8.105, "b": 8.303, "c": 8.529, "alpha": 115.55, "beta": 92.33, "gamma": 112.78}, "sites": [["C", "2i", 0.0983, 0.3641, 0.2197], ["C", "2i", 0.2136, 0.1347, 0.0055], ["C", "2i", 0.2273, 0.5893, 0.3254], ["C", "2i", 0.2743, 0.2052, 0.2893], ["C", "2i", 0.3061, 0.0342, 0.0207], ["H", "2i", 0.0137, 0.3251, 0.0947], ["H", "2i", 0.0083, 0.3261, 0.3024], ["H", "2i", 0.117, 0.4132, 0.8999], ["H", "2i", 0.1585, 0.1397, 0.8915], ["H", "2i", 0.2369, 0.5649, 0.5442], ["H", "2i", 0.2793, 0.2654, 0.4306], ["H", "2i", 0.3199, 0.9946, 0.5693], ["H", "2i", 0.3447, 0.9316, 0.9202], ["H", "2i", 0.4071, 0.0223, 0.2504], ["H", "2i", 0.4072, 0.4732, 0.8531], ["P", "2i", 0.0745, 0.7127, 0.357], ["P", "2i", 0.4057, 0.6679, 0.2101], ["O", "2i", 0.0112, 0.6988, 0.1732], ["O", "2i", 0.0838, 0.3887, 0.5828], ["O", "2i", 0.194, 0.9385, 0.4844], ["O", "2i", 0.3159, 0.5612, 0.0109], ["O", "2i", 0.322, 0.6471, 0.499], ["O", "2i", 0.4545, 0.4058, 0.7494], ["O", "2i", 0.5008, 0.1068, 0.7027], ["N", "2i", 0.194, 0.2393, 0.1746], ["N", "2i", 0.3426, 0.0812, 0.1975]], "relaxed_in": "r²SCAN+rVV10", "starting_structure": "a measured one from the Crystallography Open Database"}, "ground_state": {"method": "r²SCAN+rVV10", "program": "dft", "energy_above_hull_meV_per_atom": 211, "magnetic_order": "none"}, "notes_on_the_results": {"notes": ["Every transition is moved up by 1.19 eV, which makes the least direct gap 6.17 eV, as in HSE06. The band gap in HSE06 is 6.13 eV, and without phonons nothing is absorbed between the two.", "The transition across r²SCAN+rVV10's least direct gap, at a point near k = (0.03, 0.1, 0.17), is weak: its Kane energy 2|p|²/m is 0.30 eV, as a mean over polarisations. The first transition at that point whose mean Kane energy is 1 eV or more lies 0.49 eV higher.", "Some polarisation reaches 1 per μm at 6.17 eV, and at 6.38 eV all of them do, a spread of 0.21 eV. The first polarisation lies at 23° from b and the last at 37° from a, 82° apart.", "Up to 13 eV, the mean ε₂, smoothed by 0.1 eV, has peaks of 2.0 at 6.7 eV, 3.0 at 7.3 eV, 0.75 at 7.9 eV and 2.6 at 12.0 eV."]}, "run_times": {"this_property": ["HSE06 single point with band energies (52 atoms, 12 k-points, bands at 7 k-points): 26 s on 16 vCPUs (Intel Xeon).", "r²SCAN+rVV10 single point with independent-particle optics (52 atoms, 48 k-points, 210 bands, k·p interpolation between the k-points): 42 s on 16 vCPUs (AMD EPYC).", "r²SCAN+rVV10 single point with independent-particle optics (52 atoms, 48 k-points, 1 k-point for the optics, 82 empty bands): 24 s on 16 vCPUs (AMD EPYC).", "Together these used 25 vCPU-minutes."]}}